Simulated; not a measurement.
{"film": "amorphous GeO₂", "guest": "Ga", "charge": "+1", "method": "Plane-wave PAW DFT in our DFT code, at Γ, in fixed periodic cells with one added atom of the guest. Many starts were proposed by a learned potential, and r²SCAN found every structure here, with a cutoff of 330 eV, coarse grids and a held total spin. Energies are single points at those structures, with a free spin and the program's search for lower electronic states, in r²SCAN, r²SCAN+rVV10 and PBEsol at 570 eV, and in HSE06 and DD-PBE0 at 510 eV. (The cutoffs are smooth, and the program's warnings quote their upper ends, 10% higher.) Another method may prefer another site, spin or path than r²SCAN's. DD-PBE0 is PBE0 with 1/ε∞ of exact exchange, here 0.4. A full shell with a wide gap was tested for a magnetic state only in r²SCAN. There is no spin–orbit coupling, and no thermal or zero-point term. A cell's highest filled and lowest empty Kohn–Sham levels are given where they lie at the guest, shifted for its images, which can put them outside the gap.", "cells": "The film is modelled by 6 periodic cells, with no surface, which were chosen from 11 for a low energy and a wide gap. First the learned potential PET-MAD-S 1.6 quenched them from the melt at a median rate of about 60 K/ps, with springs to keep hot anions from pairing. r²SCAN, in an earlier build of our DFT code, then aged each by keeping whichever of over 100 local disturbances lowered it, and r²SCAN+rVV10 relaxed it to zero stress. This record uses 2 of them.", "check_against_measurements": "This film and charge haven't been checked. In the method's main check, which it missed, singly charged ions' barriers in SiO₂ and As₂Se₃ were about a quarter too low. Six looser comparisons were from 56% too low to 31% too high, and four disputed or doubtful measurements were missed by factors of 2 to 9.", "known_errors": "Cells' barriers scatter by a median 21% of their mean. A missed chain leaves a barrier too high, and a missed site too low. Searched twice as hard from another seed, 11 barriers under 2.8 eV moved by a mean of 7% (37% at worst). Higher ones are usually too high: 11 moved by a mean of 12% (39% at worst), mostly downwards. The RPA, at r²SCAN's structures, differed from 113 full shells' barriers by a mean of 4%, and VASP's r²SCAN from 14 barriers by 1%. In cells four times as large, 9 barriers at charge +1 moved by a mean of 1.4%, and 3 other saddles weren't found again. Real films have rarer and deeper traps, and other defects, than a few small cells do.", "film_alone": {"atoms_in_a_cell": {"Ge": 36, "O": 72}, "density_g_per_cm3": 3.45, "r²SCAN_permittivity_at_Γ_as_a_median_of_three_cells": {"static": 5.12, "optical": 2.5}, "gap_at_Γ_eV": {"r²SCAN": 4.08, "r²SCAN+rVV10": 4.04, "PBEsol": 3.39, "HSE06": 5.33, "DD-PBE0": 7.73}}, "definitions": "A cell's barrier is the highest top on the lowest chain of hops found that takes the guest from its lowest site to a site at least 10 Å away, and counts from the lowest site. The search, in r²SCAN, pulled the guest from the low sites in many directions, ran elastic bands between some of them, converged the saddles that mattered, and relaxed to both sides of each. The other methods were run only at the first site and r²SCAN's one or two highest tops, so they can miss their own highest. It's that atom's own barrier, with no field and no other defect. The charge is the whole cell's, and the barrier has no correction for its images. The film's strain energy is that of its atoms as they stand, with the guest taken away, over the untouched film. Its lasting change compares the last site with the first, each emptied and relaxed. Two of the film's atoms count as bonded up to 0.33 Å over their covalent radii's sum, unless both are Si, Ge, B or P and they share two or more N, O or C neighbours. A bond is listed as broken or made only if their distance also changes by over 0.5 Å, and a metal's contacts with metals, Si or Ge aren't listed.", "this_charge's_mean_energy_over_the_stablest_at_mid-gap_eV": {"r²SCAN": 0.0, "HSE06": 0.0}, "mean_barrier_eV": {"r²SCAN": 2.52, "r²SCAN+rVV10": 2.49, "PBEsol": 2.24, "HSE06": 2.77, "DD-PBE0": 2.98}, "methods_spread_percent_of_r²SCAN's": 29, "methods_agree_on_the_cells'_order": true, "rates": {"about": "log₁₀ of the rate a second of such a move, from each method's mean barrier, with an assumed prefactor of 10¹³ a second, no field, and the film and the charge unchanged. An error of 0.2 eV is 1.5 powers of ten at 400 °C.", "100 °C": {"r²SCAN": -21.0, "r²SCAN+rVV10": -20.6, "PBEsol": -17.3, "HSE06": -24.4, "DD-PBE0": -27.2, "r²SCAN's_slowest_and_fastest_cells": [-23.0, -19.2]}, "400 °C": {"r²SCAN": -5.9, "r²SCAN+rVV10": -5.6, "PBEsol": -3.8, "HSE06": -7.7, "DD-PBE0": -9.3, "r²SCAN's_slowest_and_fastest_cells": [-6.9, -4.9]}}, "by_cell": {"cell 1": {"search": "132 pulls and 11 bands met 77 sites and 4 converged saddles, in 5,619 force calls, of which the last 3,751 gained little or nothing.", "barrier_eV": {"r²SCAN": 2.66, "r²SCAN+rVV10": 2.64, "PBEsol": 2.32, "HSE06": 2.88, "DD-PBE0": 3.15}, "r²SCAN": {"lowest_site": {"film's_bonds_changed": {"broken": {"Ge–O": 1}}, "neighbours_Å": "O 1.75, O 1.92, O 1.99, O 2.02, O 2.11", "guest's_Bader_charge_e": 2.02, "cell's_moment_μB": 0, "highest_filled_level": {"over_the_film's_valence_edge_eV": -0.46, "share_on_the_guest": 0.01}, "film's_strain_energy_eV": 6.75, "atoms_within_3.6_Å_of_the_guest_xyz": "O 0.43 1.34 -1.03; O -0.70 -1.79 0.07; O -1.85 0.38 0.62; O 0.07 -0.37 1.99; O 1.99 -0.60 0.36; Ge -1.69 -1.20 1.75; Ge 1.64 -1.17 2.06; Ge 0.26 1.95 -2.64; Ge -0.84 -3.31 -0.81; O 1.36 -1.23 -3.01; Ge -3.14 1.57 0.33; Ge 3.60 0.02 -0.09"}, "highest_top": {"distance_from_the_lowest_site_Å": 2.5, "film's_bonds_changed_since_then": {"made": {"Ge–O": 1}}, "neighbours_Å": "O 1.98, O 2.06, O 2.06, O 2.08", "guest's_Bader_charge_e": 1.36, "cell's_moment_μB": 0.0, "guest's_Hirshfeld_moment_μB": 0.37, "lowest_empty_level": {"over_the_film's_valence_edge_eV": 3.09, "share_on_the_guest": 0.3}, "film's_strain_energy_eV": 2.98, "atoms_within_3.6_Å_of_the_guest_xyz": "O -1.74 -0.42 0.86; O 0.92 0.58 1.75; O -0.30 -0.04 -2.04; O -1.04 1.81 0.06; Ge -2.27 1.37 1.42; Ge -2.38 -2.00 0.33; Ge 2.37 1.54 1.44; O 1.92 2.56 0.10; Ge -1.25 -1.50 -2.58; O -1.03 -3.06 0.66; Ge 0.51 1.25 -3.04; Ge 0.00 0.38 3.31; O -2.53 -1.75 -1.41; Ge -1.38 3.00 -1.24; O -1.45 1.29 2.99"}, "hops": [{"top_eV": 2.66, "neighbours_at_the_top_Å": "O 1.98, O 2.06, O 2.06, O 2.08", "next_site_eV": 0.64, "neighbours_there_Å": "O 2.44", "guest_moves_Å": 4.6, "film's_largest_move_Å": 2.2, "lesser_sites_passed": 1}, {"top_eV": 1.15, "neighbours_at_the_top_Å": "O 2.34, O 2.48", "next_site_eV": 0.73, "neighbours_there_Å": "O 2.17, O 2.37", "guest_moves_Å": 7.0, "film's_largest_move_Å": 0.5, "lesser_sites_passed": 2}], "film's_bonds_changed_at_the_end": {"made": {"Ge–O": 1}}, "lasting_change_in_the_film_eV": 0.0}}, "cell 2": {"search": "7 paths that a learned potential proposed, 187 pulls (24 of them drawing together atoms of the film that had lost a bond) and 18 bands met 95 sites and 20 converged saddles, in 8,891 force calls, of which the last 3,857 gained little or nothing.", "barrier_eV": {"r²SCAN": 2.39, "r²SCAN+rVV10": 2.34, "PBEsol": 2.17, "HSE06": 2.66, "DD-PBE0": 2.81}, "r²SCAN": {"lowest_site": {"film's_bonds_changed": {"broken": {"Ge–O": 2}, "made": {"Ge–O": 1}}, "neighbours_Å": "O 1.77, O 1.78, O 1.87, O 1.94", "guest's_Bader_charge_e": 2.0, "cell's_moment_μB": 0, "highest_filled_level": {"over_the_film's_valence_edge_eV": -0.0, "share_on_the_guest": 0.01}, "film's_strain_energy_eV": 7.94, "atoms_within_3.6_Å_of_the_guest_xyz": "O 1.62 -0.59 0.40; O -0.60 1.51 -0.75; O -1.22 -1.34 -0.45; O -1.22 0.36 1.47; Ge -2.52 -1.11 1.17; Ge -1.63 2.12 1.58; Ge 3.12 -0.74 -0.43; Ge -1.82 -1.95 -1.99; Ge -0.28 2.68 -1.96; O -0.29 3.22 1.50; O -1.21 -0.93 -3.25"}, "highest_top": {"distance_from_the_lowest_site_Å": 3.1, "film's_bonds_changed_since_then": {"broken": {"Ge–O": 1}, "made": {"Ge–O": 2}}, "neighbours_Å": "O 1.91, O 1.96, O 2.02, O 2.21", "guest's_Bader_charge_e": 1.51, "cell's_moment_μB": 0.0, "guest's_Hirshfeld_moment_μB": 0.45, "highest_filled_level": {"over_the_film's_valence_edge_eV": 1.93, "share_on_the_guest": 0.43}, "film's_strain_energy_eV": 4.24, "atoms_within_3.6_Å_of_the_guest_xyz": "O 1.32 1.34 0.33; O -1.46 0.90 -0.95; O 1.34 -0.47 -1.43; O -0.97 0.34 1.96; Ge 2.75 0.80 -1.02; O 0.10 -2.05 2.24; Ge 0.84 3.09 0.39; Ge -1.63 0.58 -2.73; O -0.86 -0.94 -3.02; Ge -1.37 2.05 2.30; Ge 0.89 -1.09 -3.08; Ge -2.06 2.71 -0.54; Ge -0.84 -0.95 3.23; O -0.45 3.39 -0.77"}, "hops": [{"top_eV": 1.54, "neighbours_at_the_top_Å": "O 1.73, O 1.83, O 1.89, O 1.99", "next_site_eV": 0.83, "neighbours_there_Å": "O 1.75, O 1.77, O 1.95, O 1.96", "guest_moves_Å": 0.3, "film's_largest_move_Å": 4.4}, {"top_eV": 1.27, "neighbours_at_the_top_Å": "O 1.74, O 1.74, O 1.87", "next_site_eV": 1.04, "neighbours_there_Å": "O 1.77, O 1.86, O 1.90, O 1.96", "guest_moves_Å": 1.4, "film's_largest_move_Å": 1.3, "lesser_sites_passed": 1}, {"top_eV": 2.39, "neighbours_at_the_top_Å": "O 1.91, O 1.96, O 2.02, O 2.21", "next_site_eV": 0.56, "neighbours_there_Å": "O 2.12, O 2.29", "guest_moves_Å": 3.5, "film's_largest_move_Å": 1.8}, {"top_eV": 1.08, "neighbours_at_the_top_Å": "O 2.37, O 2.44", "next_site_eV": 0.78, "neighbours_there_Å": "O 2.24, O 2.32", "guest_moves_Å": 4.5, "film's_largest_move_Å": 0.3, "lesser_sites_passed": 1}, {"top_eV": 1.0, "neighbours_at_the_top_Å": "O 2.21", "next_site_eV": 0.81, "neighbours_there_Å": "none (the nearest is O at 2.55)", "guest_moves_Å": 3.9, "film's_largest_move_Å": 0.3}, {"top_eV": 0.99, "neighbours_at_the_top_Å": "none (the nearest is O at 2.50)", "next_site_eV": 0.92, "neighbours_there_Å": "O 2.39, O 2.44", "guest_moves_Å": 4.0, "film's_largest_move_Å": 0.2}], "film's_bonds_changed_at_the_end": {"broken": {"Ge–O": 1}, "made": {"Ge–O": 2}}, "lasting_change_in_the_film_eV": 0.0}}}, "doubts": ["Some of these results are doubtful; see the notes after them."], "notes_on_the_results": {"doubts": ["At the highest top in cell 1, in r²SCAN, r²SCAN+rVV10 and HSE06, an electron lies in the film, away from the guest.", "At the highest top in cell 1, the state in r²SCAN, r²SCAN+rVV10, HSE06 and DD-PBE0 has opposite spins on different atoms, but the structure was found without spin.", "At the highest top in cell 2, in r²SCAN, r²SCAN+rVV10, PBEsol and HSE06, an electron lies in the film, away from the guest.", "At the highest top in cell 2, the state in r²SCAN, r²SCAN+rVV10, HSE06 and DD-PBE0 has opposite spins on different atoms, but the structure was found without spin."]}, "run_times": ["further relaxations at one charge, in r²SCAN at the searches' cutoff, in our DFT code, 2 runs (109 atoms): 61 to 64 s each on one H100.", "a stretch of the search for hops, in r²SCAN at the searches' cutoff, in our DFT code, 3 runs (109 atoms): 511 to 721 s each on one H100.", "single points in r²SCAN, with the search for lower states, in our DFT code, 5 runs (108 to 109 atoms): 424 to 928 s each on 8 vCPUs (AMD EPYC 9755).", "single points in r²SCAN, then r²SCAN+rVV10, then PBEsol, with the search for lower states, in our DFT code, 4 runs (109 atoms): 112 to 788 s each on 8 vCPUs (AMD EPYC 9755).", "single points in HSE06, then DD-PBE0, with the search for lower states, in our DFT code, 4 runs (109 atoms): 16 to 50 s each on one H100.", "relaxations of the film with the guest taken out, in r²SCAN at the searches' cutoff, in our DFT code, 2 runs (108 atoms): 542 to 1,027 s each on 4 vCPUs (AMD EPYC 9755).", "searches for saddles and their ends with a learned potential, and not DFT, 2 runs (109 atoms): 201 to 452 s each on one shared H100.", "saddles from proposed paths, in r²SCAN at the searches' cutoff, in our DFT code (109 atoms): 129 s on one H100.", "bands that could complete a lower chain, in r²SCAN at the searches' cutoff, in our DFT code (109 atoms): 78 s on one H100."]}